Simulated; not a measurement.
{"formula": "PbBr2", "space_group": "Pnma", "property": "relaxed structure and ground state", "method": {"name": "optB86b-vdW", "program": "VASP 6.6.1", "in_general": "The crystal is relaxed with density functional theory in VASP, a plane-wave PAW code, using optB86b-vdW, a nonlocal van der Waals functional, with spin. DFT starts from a learned potential's guess (PET-MAD or PET-OMat) where that lies near the starting structure, and from the starting structure too where the guess goes far. A few collinear magnetic orders are tried wherever a moment survives, and the relaxation keeps the starting symmetry unless such an order lowers it. All this is at 0 K, for perfectly ordered crystals, without zero-point energy, spin–orbit coupling or a Hubbard U. VASP gives the energies, forces and stresses, and our own optimiser moves the atoms and the cell, with the stress corrected for the finite cutoff.", "caveats": ["Spin–orbit coupling, which is left out, may narrow this gap. In our tests on 186 insulators with lead, pooled over methods from PBE and r²SCAN to hybrids and G₀W₀, it took 0.3 eV off the gap in the median, and up to 1.4."]}, "structure": {"cell": {"a": 7.995, "b": 4.738, "c": 9.621}, "sites": [["Pb", "4c", 0.2341, 0.25, 0.0907], ["Br", "4c", 0.0167, 0.25, 0.8375], ["Br", "4c", 0.1418, 0.25, 0.4194]], "relaxed_in": "optB86b-vdW", "starting_structure": "a measured one from the Crystallography Open Database", "before_relaxation": {"space_group": "Pnma", "cell": {"a": 8.068, "b": 4.767, "c": 9.466}, "sites": [["Pb", "4c", 0.235, 0.25, 0.087], ["Br", "4c", 0.02, 0.25, 0.83], ["Br", "4c", 0.14, 0.25, 0.43]]}}, "values": {"volume_Å3_per_atom": 30.37, "density_g_per_cm3": 6.69, "formation_energy_eV_per_atom": -0.927, "band_gap_eV": 3.05, "least_direct_gap_eV": 3.15, "magnetic_order": "none"}, "measured": ["Measured at an unlisted temperature: a = 8.068 Å, b = 4.767 Å and c = 9.466 Å (Wyckoff, Crystal Structures, volume 1, 1963; COD 9009196). The relaxed volume is 0.1% larger. In the measured cell, the relaxed fractional coordinates put every atom within 0.11 Å of its measured place."], "notes_on_the_results": {"notes": ["Relaxed PbBr₂: space group Pnma, 12 atoms in the primitive cell, 30.37 Å³ per atom, 6.69 g/cm³", "Neighbours: Pb has 7 Br at 2.99 to 3.26 Å [2 more Br at 3.90 Å]. Br1 has 3 Pb (1 at 2.99 and 2 at 3.18 Å). Br2 has 4 Pb (2 at 3.05, 1 at 3.25 and 1 at 3.26 Å).", "Formation energy: −0.927 eV per atom, from fcc Pb (space group Fm-3m) and solid Br₂ (space group Cmce).", "Magnetism: no moments survive from a start with parallel spins.", "Band gap (optB86b-vdW): 3.05 eV, indirect, from a point near k = (0.36, 0.46, 0.03) to a point near k = (0.38, 0, 0.4). The least direct gap is 3.15 eV, at a point near k = (0.33, 0.31, 0). Spin–orbit coupling, which is left out, may narrow this gap. In our tests on 186 insulators with lead, pooled over methods from PBE and r²SCAN to hybrids and G₀W₀, it took 0.3 eV off the gap in the median, and up to 1.4. Here k is in the reciprocal axes of the conventional cell."]}, "run_times": {"this_calculation": ["VASP, optB86b-vdW single point (12 atoms, 16 k-points, spin-polarised, light settings): 64 s on 16 vCPUs (AMD EPYC).", "The learned potential PET-OMat, finite-difference Hessian to precondition DFT's relaxation, 2 runs (12 atoms): 9 to 10 s each on 4 vCPUs (AMD EPYC).", "VASP, optB86b-vdW relaxation, 2 runs (12 atoms): 3.6 min (16 k-points, 6 steps) and 4.8 min (60 k-points, 3 steps) on 16 vCPUs.", "VASP, optB86b-vdW single point with band energies (12 atoms, 45 k-points, bands at 224 k-points): 8.1 min on 16 vCPUs (AMD EPYC).", "Together these used 4.7 vCPU-hours."]}}